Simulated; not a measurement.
{"formula": "ErP", "space_group": "Fm-3m", "property": "band gap", "method": {"name": "HSE06, without phonons or spin–orbit coupling", "program": "our DFT code", "known_error": "In our tests HSE06 closed several narrow gaps, of up to 0.3 eV, and an optical one of 0.75 eV. A zero can also be false where the real crystal has a lower symmetry."}, "notes": ["The remaining notes are on the crystal's structure and ground state.", "Er is calculated as trivalent, with its 4f electrons held in the core, so their moment and levels are left out. Its PAW file is pslibrary's, regenerated with an added f projector that was set by agreement with VASP."], "structure": {"cell": {"a": 5.605}, "sites": [["Er", "4a", 0, 0, 0], ["P", "4b", 0.5, 0.5, 0.5]], "relaxed_in": "r²SCAN", "starting_structure": "a calculated one from the Materials Project"}, "values": {"band_gap_eV": 0.0}, "ground_state": {"method": "r²SCAN", "program": "our DFT code", "energy_above_hull_meV_per_atom": 0, "band_gap_eV": 0.0, "magnetic_order_without_4f_moments": "none"}, "run_times": {"this_property": ["Our DFT code, HSE06 single point with band energies (2 atoms, 7×7×7 k-mesh, bands at 1 k-point): 10 s on 16 vCPUs (AMD EPYC)."]}}